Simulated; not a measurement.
{"formula": "RbKHfTe3", "space_group": "P2_1/m", "property": "Bader charges", "method": {"name": "r²SCAN+rVV10, with Bader's analysis of the density", "program": "our DFT code", "known_error": "In our tests on over 100 crystals, our DFT code's and VASP's mean charges of an element differed by 0.01 e in the median, and by about 0.3 e at most, in perchlorates, where our DFT code's match a calculation with all the electrons."}, "notes": ["A Bader charge is not an oxidation state: in a salt it's usually smaller, and in an alloy it also counts how the atoms share the space.", "Our own script averages the atoms' charges, and gives any maximum of the density on a bond between two like atoms of a non-metal or metalloid to those atoms.", "The values leave out spin–orbit coupling.", "The remaining notes are on the crystal's structure and ground state.", "Without spin–orbit coupling, a narrow gap in r²SCAN+rVV10 of a compound of Sb, Te, Hg or Tl can be too wide as well as too narrow.", "With spin–orbit coupling a gap in r²SCAN+rVV10 is usually too narrow, so it needn't be nearer the real one than the gap without."], "values": {"mean_charges_e": {"Rb": 0.78, "K": 0.78, "Hf": 1.88, "Te": -1.15}, "mean_basin_volumes_Å3": {"Rb": 30.0, "K": 22.2, "Hf": 15.6, "Te": 48.5}}, "structure": {"cell": {"a": 8.553, "b": 4.278, "c": 11.715, "beta": 95.12}, "sites": [["Rb", "2e", 0.2471, 0.25, 0.4797], ["K", "2e", 0.9205, 0.25, 0.8581], ["Hf", "2e", 0.5986, 0.25, 0.1671], ["Te", "2e", 0.3104, 0.25, 0.9894], ["Te", "2e", 0.5518, 0.25, 0.7149], ["Te", "2e", 0.8775, 0.25, 0.2997]], "relaxed_in": "r²SCAN+rVV10", "starting_structure": "a calculated one from the Open Quantum Materials Database"}, "ground_state": {"method": "r²SCAN+rVV10", "program": "our DFT code", "energy_above_hull_meV_per_atom": 5, "magnetic_order": "none"}, "run_times": {"this_property": ["Our DFT code, r²SCAN+rVV10 single point with Bader charges (12 atoms, 100 k-points): 17 s on 16 vCPUs (Intel Xeon)."]}}